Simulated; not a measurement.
{"what": "Modifying a surface, as before an etch: added O, on bare Au(111)", "coverage": "12 O atoms in the cell, which is 13.7 per nm², or 1 for each (1×1) cell of the unreconstructed face", "series": "The coverage changes, through 1, 3, 4, 6, 9, 12, 18 and 24 in the cell.", "method": "Plane-wave PAW DFT in our DFT code, with a smooth cutoff centred on 570 eV, a shifted 4×4 mesh, a dipole correction, and Gaussian smearing of 0.2 eV, extrapolated to zero. Slabs and gases were relaxed in r²SCAN+rVV10. RPBE and rev-vdW-DF2 are single points on the r²SCAN+rVV10 structures and lattice, and of those only rev-vdW-DF2 has dispersion. The cell keeps the untreated lattice, so a modified layer can be strained. Energies have no zero-point, thermal or spin–orbit terms, and none is a barrier. Each slab's energy had a search for lower electronic states, spin-polarised ones included. Each gas is the lowest of a few shapes, in each functional's own lowest spin, which needn't be the measured ground state.", "starting_surface": "Au₆₀, over 87.4 Å². The slab was cut from the bulk crystal, with 5 atomic layers. The lowest 2 are held at the bulk's places. It lacks any reconstruction that needs a larger cell or another number of atoms, which the real clean face can have.", "search": "Basin hopping with short anneals, on the learned potentials PET-MAD-XS and PET-MAD-S (1.6), which have no spin, tried 23,308 structures, with the added atoms on the surface, in its bonds and beneath it. From the lowest, 200 more were tried on another learned potential. The lowest structures on like materials and at a lower coverage (repeated at other sites) were also tried here, first on a learned potential. The surface's own atoms could move, but none was added or lost. A structure didn't count if a molecule had come off, if two like added atoms had bonded, if one lay among the held atoms, or if it stood over 6 Å above the starting top. DFT calculated 19 of them and relaxed 7, with PET-MAD-S choosing the optimiser's steps. DFT ranked them without spin, apart from the few that had a search for lower states. The lowest in this cell needn't be the real surface's form, nor one that it can reach.", "known_errors": "This kind's check against measurements passed for structures, and missed for energies and levels. In r²SCAN+rVV10, 25 bond lengths of adatoms on metals, Si and Ge were off by a mean 1.3% (0.03 Å), and the commonest site was right in all 30 layers, though for I on Ni(100) the lowest structure was a rebuilt one, and not the measured overlayer. It overbound H, O, Cl and I on metals by a mean 12% of the bond to the free atom (0.41 eV in 14 cases, against a mark of 8%), and by 28% in the four with a halogen. On those 14, rev-vdW-DF2 erred by 12% and RPBE by 5%. They take the lowest calculated coverage, which can be below the measured one. In r²SCAN+rVV10, eight changes of a work function, ionisation energy or electron affinity were off by a mean 38% (0.51 eV, against a mark of 25%), and 11 of 12 measured signs were right. The largest error was 87% (2.6 eV), for O on diamond, where the search found a rebuilt layer that the real surface needn't have. Against nine measured enthalpies of reactions among main-group gases, the bare electronic energies were off by a mean 2% (0.16 eV) in r²SCAN+rVV10, 8% in RPBE, 5% in rev-vdW-DF2 and 2% in HSE06. Against four of tungsten's fluorides, which also lack spin–orbit coupling, r²SCAN+rVV10 overbound by a mean 7% (0.9 eV). Removal energies haven't been checked against measurements, and aren't etch rates. They can jump by several eV between coverages, with how well the hole heals. Of about 1,600 whose remaining atoms another calculation also reached, a fifth were over 10% lower with the rest in its lowest known form. RPBE's removal energies can be far below the others'. In one test each on Si, TiN and HfO₂, relaxing the slabs in RPBE at its own volume raised them by 1, 5 and 19% (up to 0.65 eV), which closed under a fifth of that difference. A second search, twice as hard and from another seed, ended over 0.05 eV a cell above or below the first in 3 of 78 plain overlayers, and in 33 of 76 rebuilt layers. Those 33 differed by a median 3% of the mean reaction energy (0.04 eV), and four by over 10%. On the same structures and one k-point, VASP differed from our DFT code by a mean 0.7% in both 173 reaction energies (0.01 eV) and 100 removal energies (0.03 eV). Lower structures can still have been missed. A rebuilt layer's shift of levels depends on the structure that its search ended in, which all the methods share. In 76 such layers a second search moved it by a mean 22% (0.24 eV) in r²SCAN+rVV10, and by up to 2 eV, with a change of sign. It moved 78 plain overlayers' shifts by a mean 4%, and seven of those by 0.05 to 0.5 eV.", "lowest_structure_in_r²SCAN+rVV10": "Back bonds broken in the cell: 25. Added atoms that lie beneath a neighbour: 2. Atoms other than H, N, O, S and halogens that lie over 1.2 Å from the starting places that they best match: 7 Au (up to 2.3 Å; 4 lifted by over 1.5 Å, and at most 2.1). New bonds among the surface's own atoms: 4 Au–Au.", "reaction_energies_eV (negative is downhill)": [{"reaction": "1/2 O₂(g) → O(surface)", "mean_from_the_starting_surface": {"r²SCAN+rVV10": -0.14, "RPBE": 0.28, "rev-vdW-DF2": -0.12}, "methods_on_its_sign": "they disagree, though the two with dispersion agree", "mean_from_9_to_12_in_the_cell": {"r²SCAN+rVV10": -0.03, "RPBE": 0.54, "rev-vdW-DF2": 0.02}}, {"reaction": "O(g) → O(surface)", "mean_from_the_starting_surface": {"r²SCAN+rVV10": -2.97, "RPBE": -2.62, "rev-vdW-DF2": -3.21}, "methods_on_its_sign": "they agree"}, {"reaction": "H₂O(g) → O(surface) + H₂(g)", "mean_from_the_starting_surface": {"r²SCAN+rVV10": 2.35, "RPBE": 2.64, "rev-vdW-DF2": 2.3}, "methods_on_its_sign": "they agree"}], "taking_off_an_atom": {"about": "The energy to take one atom of the surface into the gas, alone or with ligands from within 5 Å. PET-MAD-S ranked up to 12 unlike atoms that have enough within that reach, mostly with only their own and the nearest others, and DFT relaxed what the easiest of those left behind. That had no further search, so each value is an upper bound on its reaction's energy in this cell. A lone atom was taken from a modified site. Bonds and moves are net changes, since a like atom can drop into the hole. Only these products were tried.", "from_this_surface": [{"leaves_as": "Au(g)", "its_unpaired_electrons_in_r²SCAN+rVV10": 1, "energy_eV": {"r²SCAN+rVV10": 4.5, "RPBE": 2.74, "rev-vdW-DF2": 3.94}, "methods_on_the_sign": "they agree", "bonds_cut": {"Au–Au": 8, "Au–O": 2}, "atoms_tried": 5, "largest_move_of_the_rest_Å": 0.43}, {"leaves_as": "AuO(g)", "its_unpaired_electrons_in_r²SCAN+rVV10": 1, "energy_eV": {"r²SCAN+rVV10": 5.24, "RPBE": 3.26, "rev-vdW-DF2": 4.6}, "methods_on_the_sign": "they agree", "bonds_cut": {"Au–Au": 3, "Au–O": 5}, "net_bonds_gained_by_the_rest": {"Au–O": 4, "Au–Au": -3}, "its_ligands": "It had 1 of its 1 ligand already.", "atoms_tried": 5, "largest_move_of_the_rest_Å": 2.13}], "from_the_starting_surface": [{"leaves_as": "Au(g)", "its_unpaired_electrons_in_r²SCAN+rVV10": 1, "energy_eV": {"r²SCAN+rVV10": 4.62, "RPBE": 3.02, "rev-vdW-DF2": 4.09}, "methods_on_the_sign": "they agree", "bonds_cut": {"Au–Au": 9}, "atoms_tried": 1, "largest_move_of_the_rest_Å": 0.1}]}, "the_modified_layer": {"about": "All in r²SCAN+rVV10, as means over each group. For the surface's own atoms, two numbers are the values before and after the modification. Bonds are judged by distance. A back bond joins two of the starting surface's atoms, other than H and terminal groups, and counts as broken once it's 25% longer or another atom has gone into it. ICOHP (more negative for a stronger covalent bond, and not a bond energy) and the bond order ICOBI come from our DFT code's own, still provisional projection, and compare only between bonds of the same elements. Bader's charges are left out where their basins are in doubt. Löwdin's depend on the projection, and show only trends.", "added_atoms": [{"atoms": "10 O, bonded to 3 Au", "height_over_those_Å": 0.7, "Bader_charge_e": -0.78, "Löwdin_charge_e": -0.78, "O–Au": {"length_Å": 2.075, "range_Å": [1.97, 2.28], "ICOHP_eV": -2.76, "ICOBI": 0.39}}, {"atoms": "2 O, bonded to 3 Au, with at least one of those over 0.6 Å above it", "height_over_those_Å": -0.46, "Bader_charge_e": -0.86, "Löwdin_charge_e": -0.86, "O–Au": {"length_Å": 2.12, "range_Å": [2.02, 2.33], "ICOHP_eV": -2.44, "ICOBI": 0.33}}], "lowest_and_highest_added_atom_over_the_starting_top_Å": [-0.21, 2.09], "mean_distance_to_the_nearest_like_added_atom_Å": {"O": 2.57}, "the_surface's_atoms": [{"atoms": "6 Au, bonded to 2 O of the added atoms", "rise_Å": -0.13, "Bader_charge_e": [-0.03, 0.34], "change_of_Löwdin_charge_e": 0.36, "back_bonds_an_atom": {"before": 9.0, "kept": 7.2, "broken": 1.8, "new": {"Au": 0.8}}, "kept_back_bonds": {"to": "Au", "length_Å": [2.907, 3.013], "ICOHP_eV": [-0.68, -0.53], "ICOBI": [0.107, 0.085]}}, {"atoms": "2 Au, bonded to 4 O of the added atoms", "rise_Å": 0.47, "Bader_charge_e": [-0.04, 1.14], "change_of_Löwdin_charge_e": 1.13, "back_bonds_an_atom": {"before": 9.0, "kept": 6.0, "broken": 3.0}, "kept_back_bonds": {"to": "Au", "length_Å": [2.906, 3.176], "ICOHP_eV": [-0.68, -0.13], "ICOBI": [0.108, 0.022]}}, {"atoms": "4 lifted Au, bonded to 4 O of the added atoms", "rise_Å": 1.89, "Bader_charge_e": [-0.03, 1.16], "change_of_Löwdin_charge_e": 1.16, "back_bonds_an_atom": {"before": 9.0, "kept": 5.0, "broken": 4.0}, "kept_back_bonds": {"to": "Au", "length_Å": [2.899, 3.124], "ICOHP_eV": [-0.74, -0.09], "ICOBI": [0.121, 0.019]}}], "broken_back_bonds_in_the_cell": 25}, "levels_eV": {"work_function_before_and_after": {"r²SCAN+rVV10": [5.27, 6.36], "RPBE": [4.99, 5.95], "rev-vdW-DF2": [5.44, 6.35]}, "its_change": {"r²SCAN+rVV10": 1.09, "RPBE": 0.95, "rev-vdW-DF2": 0.9}}, "other_structures": {"others_that_r²SCAN+rVV10_relaxed_to_within_0.01_to_0.2_eV_a_cell": 1}, "structure": {"about": "Relaxed in r²SCAN+rVV10, in Cartesian Å, and without its 36 deepest atoms.", "cell": [[10.044, 0.0, 0.0], [-5.022, 8.698, 0.0], [0.0, 0.0, 29.0]], "added": ["O 5.21 0.34 13.56", "O 6.52 2.59 13.55", "O 2.85 7.52 13.52", "O 2.57 1.89 13.52", "O 9.16 1.04 13.50", "O 3.85 4.11 13.50", "O 1.30 5.58 12.73", "O 0.01 3.35 12.72", "O -3.35 8.27 12.72", "O 5.40 6.04 12.72", "O -2.30 4.71 11.27", "O -1.04 6.90 11.27"], "others": ["Au 4.54 2.23 13.59", "Au 7.19 0.70 13.59", "Au 1.94 3.73 13.13", "Au 4.76 7.90 13.13", "Au -0.44 5.10 11.94", "Au -2.90 6.52 11.94", "Au 2.34 6.95 11.37", "Au 2.34 1.16 11.37", "Au -0.64 1.77 11.36", "Au 4.36 4.68 11.36", "Au 5.15 0.22 11.32", "Au 6.58 2.70 11.29", "Au 3.43 8.66 9.56", "Au 3.27 2.96 9.56", "Au 0.82 4.38 9.14", "Au -4.15 7.25 9.14", "Au 0.86 1.47 9.05", "Au 3.35 5.83 9.05", "Au 3.35 0.06 9.05", "Au 0.88 7.28 9.05", "Au -1.65 2.87 9.04", "Au 5.82 4.36 9.04", "Au -1.67 5.81 8.98", "Au 5.86 1.46 8.98"]}, "run_times": ["r²SCAN+rVV10 relaxation of the starting surface in our DFT code, with other functionals' single points (60 atoms): 2,122 s on 16 vCPUs (Intel Xeon).", "r²SCAN+rVV10 relaxations of a gas in our DFT code, with other functionals' single points, 6 runs (1 to 3 atoms): 29 to 971 s each on 8 vCPUs (AMD EPYC, Intel Xeon).", "relaxations with the treatment undone, on the learned potential PET-MAD-S (1.6): 39 s on 32 vCPUs (Intel Xeon).", "r²SCAN+rVV10 relaxations of the surfaces that products leave behind, in our DFT code, with other functionals' single points, 2 runs (59 to 70 atoms): 1,053 to 2,860 s each on 32 vCPUs (AMD EPYC, Intel Xeon).", "basin hopping on the learned potentials PET-MAD-XS and PET-MAD-S (1.6), 2 runs (72 atoms): 1,497 to 2,033 s each on 16 vCPUs (AMD EPYC).", "random changes to structures, with no calculation: 5 s on 4 vCPUs (AMD EPYC).", "relaxations with a learned potential, and not DFT, 4 runs (72 atoms): 1 to 13 s each on one shared H100.", "r²SCAN+rVV10 relaxations of a coverage's candidates in our DFT code, with other functionals' single points (72 atoms): 3,317 s on 32 vCPUs (AMD EPYC)."]}